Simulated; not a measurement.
{"material": "amorphous SiO₂/largely crystalline HfO₂ with an oxide layer of 50% Sm and 50% Ti", "family": "dipole layers between amorphous silica and largely crystalline hafnia", "design": {"dopant": "Ti", "codopant": "Sm", "share": 50}, "added_cations_1e14_per_cm2": {"Sm": 3.63, "Ti": 3.63}, "method": "Learned potentials made this structure. NEP89 quenched the two films, and PET-MAD relaxed them, and then, with every mass set to 25 u, melted the middle of the stack at 5000 K, held it at 3200 K for 4.5 ps, cooled it to 1400 K in 9 ps and then to 100 K, and relaxed it. r²SCAN in our DFT code at 500 eV (PAW, Γ point, dipole correction) then relaxed it for up to 12 steps, towards 0.12 eV/Å. Atoms tagged 0 stayed where the potentials put them, and those tagged 2 moved as one body. The undoped stacks' and crystalline oxides' values were calculated beforehand in our DFT code, with the same PAW files. A threshold shift is the vacuum step of a blank, which is the same stack with a layer of HfO₂, less this stack's. The learned potential is poor for open 4f shells, so it melted Y in place of Sm, and only the DFT relaxation tells the two apart. There Sm is trivalent, with its 4f electrons held in the core, so their levels are left out of the gap.", "check_against_measurements": "This method missed its check: for six elements, differences between mean shifts were 0.32 V off, where 0.25 was allowed and predicting no change gives 0.44. That supports a large change's direction, and not its size. The other quantities are unchecked. No measured shift was compared for Sm. Measured with Ti alone, in other stacks: about +0.25 V for 1 nm of its oxide (Maeng et al., Applied Physics Letters 96, 082905, 2010).", "limits": "There is no silicon channel, gate metal or fixed charge, and the layer was put at the interface by hand. The potentials have no explicit long-range electrostatics. PET-MAD's energies favour large dipoles more than r²SCAN's do, so it probably exaggerates differences between layers. The slab's free faces can set its gap. The melt's height is fixed by an assumed volume for each oxide, which the added thickness mostly repeats.", "note": "This is one small glass. Its step scatters from glass to glass by 0.6 to 1.2 V, depending on the layer, so only the mean of many is a prediction. A state's shares are as our DFT code divides it among the atoms, and another division would give other shares.", "caution": "Some of these results are doubtful; see the notes after them.", "zero_of_the_shifts": "The blank only adds HfO₂ to HfO₂, which should shift nothing, yet its vacuum step lies 0.26 ± 0.05 V from that of the stack with no layer, for an unknown cause. So the zero of these shifts is unsure by about that much, and those from the blank were mostly more negative than the measured ones. This layer's mean shift is negative from the blank and positive from the stack with no layer, so the calculation doesn't show which way it moves a threshold.", "threshold_shift_of_all_cells_V": {"mean": -0.202, "standard_error": 0.065, "cells": 126, "mean_from_the_stack_with_no_layer": 0.062}, "r2SCAN": {"vacuum_step_hafnia_less_silica_eV": -0.586, "slab_gap_eV": 3.423, "highest_filled_state_shares": {"O": 0.96, "Si": 0.01, "Hf": 0.01, "Ti": 0.01, "Sm": 0.01}, "lowest_empty_state_shares": {"O": 0.19, "Si": 0.01, "Hf": 0.01, "Ti": 0.78, "Sm": 0.01}, "threshold_shift_V": -0.412, "largest_force_left_eV_per_angstrom": 0.057, "dopants": {"Sm": {"effective_coordination_number": 5.77, "oxygen_bond_angstrom": 2.322, "share_of_its_oxygens_on_Si": 0.25, "share_of_its_oxygens_on_Hf": 0.6}, "Ti": {"effective_coordination_number": 4.34, "oxygen_bond_angstrom": 1.874, "share_of_its_oxygens_on_Si": 0.39, "share_of_its_oxygens_on_Hf": 0.33}}, "Si_O_Si_bridges": 44, "oxygens_on_one_Si": 8, "O_O_bonds": 0}, "structure_from_the_learned_potentials": {"cell_angstrom": [10.5, 10.5, 29.0], "elements": "O O Si Si Si Si O Si O O O Si O O O O O O O O Si Si Si Si O O O O O O O Si O O O O O O Si O Si O O O Si Si Si Si O O Si Si Si O O O Si O O O O O O Si Si Si O O O O O O Hf O O O Hf O Hf O O Hf Hf O Hf O O O O Hf O Hf Hf O O O O O O O O O O O O O O O O Hf O O Hf Hf O Hf O O O O Hf Hf Hf O Hf Hf Hf Hf O O O O O O Hf O O O O Hf Hf O O Hf Ti O O O O O Sm O Ti O O Ti O O O O Sm O O Ti Sm Sm", "tags": "0100001111100111010100100100001000100110110110111110111110110001001100001121112222212221222111221122212121111112122221121212122112112221121121211111111111111111111111", "positions_angstrom": [[1.488, 1.186, 6.889], [0.528, 1.652, 11.812], [5.208, 3.607, 6.233], [2.001, 6.512, 8.454], [0.108, 1.765, 7.583], [2.524, 10.424, 6.663], [8.834, 2.704, 10.862], [5.495, 0.258, 11.371], [0.364, 6.757, 11.687], [1.726, 2.79, 14.017], [5.28, 1.876, 11.372], [10.142, 4.735, 7.883], [2.964, 9.984, 8.182], [9.429, 0.21, 10.164], [4.566, 9.847, 10.36], [5.766, 7.385, 15.378], [0.076, 7.246, 5.089], [9.335, 4.96, 16.417], [6.92, 10.474, 6.102], [3.59, 1.632, 9.496], [5.449, 0.636, 6.435], [6.545, 5.991, 6.375], [1.993, 6.894, 11.65], [3.738, 6.014, 6.098], [5.057, 3.62, 7.849], [4.426, 4.242, 10.062], [7.717, 6.801, 5.619], [5.443, 2.107, 5.756], [2.614, 6.814, 5.265], [1.752, 9.341, 5.731], [2.331, 6.905, 10.013], [5.653, 4.68, 8.913], [9.348, 0.839, 7.074], [1.266, 7.563, 7.458], [6.678, 8.32, 12.916], [9.539, 5.99, 7.063], [3.376, 6.123, 7.683], [2.407, 0.405, 13.096], [8.369, 4.205, 10.439], [9.103, 8.836, 6.204], [1.888, 1.921, 12.658], [0.344, 1.959, 9.173], [10.342, 3.314, 7.103], [4.184, 8.351, 18.071], [4.061, 2.732, 10.599], [9.23, 7.217, 6.019], [10.032, 1.652, 10.545], [9.183, 4.316, 14.906], [2.445, 5.744, 12.69], [9.176, 4.568, 9.123], [8.246, 8.654, 12.629], [4.172, 0.146, 9.06], [3.266, 9.529, 13.07], [6.827, 4.258, 9.981], [8.685, 5.24, 11.642], [9.005, 7.369, 13.303], [9.707, 6.083, 12.59], [7.96, 9.428, 8.299], [8.586, 10.077, 13.366], [8.447, 8.523, 10.985], [6.523, 4.466, 5.807], [3.907, 4.44, 5.67], [3.986, 0.092, 5.916], [8.161, 9.753, 9.948], [1.427, 7.761, 5.841], [8.323, 10.082, 6.872], [2.906, 2.788, 11.734], [2.568, 8.395, 12.147], [5.176, 6.732, 5.908], [1.083, 5.178, 8.494], [6.45, 5.825, 8.025], [5.37, 0.556, 8.055], [7.582, 1.753, 19.761], [5.678, 5.594, 20.154], [7.529, 4.206, 22.088], [2.248, 0.349, 20.239], [5.727, 9.639, 18.672], [1.984, 3.93, 16.313], [7.53, 7.986, 23.467], [0.534, 6.74, 21.886], [4.029, 4.211, 22.098], [5.78, 5.322, 22.372], [4.028, 7.989, 23.473], [9.398, 5.614, 20.212], [5.78, 0.078, 22.38], [0.53, 4.21, 22.098], [9.279, 1.441, 23.86], [5.802, 2.811, 19.998], [2.278, 1.445, 23.867], [4.029, 2.741, 23.491], [5.78, 1.443, 23.858], [0.47, 7.174, 19.851], [7.471, 7.103, 19.83], [2.25, 2.903, 19.889], [2.28, 9.138, 23.904], [2.279, 3.89, 23.911], [2.064, 8.541, 16.625], [9.28, 0.348, 16.373], [9.276, 3.886, 23.909], [0.532, 9.464, 22.088], [4.022, 1.492, 21.904], [5.743, 0.332, 20.301], [2.278, 6.695, 23.851], [9.49, 2.739, 14.976], [7.528, 1.488, 21.902], [9.308, 2.882, 20.053], [4.066, 3.242, 18.228], [5.733, 8.16, 20.089], [6.755, 9.887, 15.396], [5.797, 4.314, 18.521], [7.304, 8.35, 18.014], [4.017, 6.74, 21.887], [9.018, 9.576, 18.043], [0.531, 7.988, 23.472], [5.782, 9.134, 23.899], [2.28, 0.084, 22.385], [7.53, 9.46, 22.081], [9.433, 7.942, 16.451], [6.883, 1.915, 14.741], [4.028, 9.465, 22.088], [2.364, 9.626, 18.412], [0.529, 2.741, 23.492], [4.009, 1.789, 19.772], [9.281, 6.691, 23.839], [0.561, 1.704, 19.703], [9.279, 5.321, 22.371], [2.279, 5.328, 22.376], [3.967, 6.97, 19.75], [7.571, 3.218, 18.268], [5.782, 3.887, 23.91], [2.32, 8.174, 19.909], [4.081, 0.384, 18.285], [5.778, 6.694, 23.838], [0.531, 1.493, 21.905], [7.529, 2.739, 23.488], [2.274, 5.606, 20.191], [9.397, 0.341, 19.872], [9.278, 9.131, 23.897], [3.911, 4.97, 14.727], [9.23, 4.367, 18.577], [9.281, 0.078, 22.381], [0.417, 8.699, 18.375], [7.528, 6.734, 21.884], [2.298, 4.332, 18.364], [2.189, 4.797, 14.459], [7.715, 4.876, 14.462], [10.223, 5.069, 13.803], [7.342, 0.368, 18.295], [9.13, 8.165, 19.892], [0.668, 6.053, 18.132], [3.724, 7.044, 16.134], [1.169, 0.762, 17.919], [8.096, 0.63, 14.928], [3.767, 8.843, 14.462], [5.996, 4.837, 16.591], [5.737, 8.871, 14.352], [6.946, 0.017, 10.744], [3.805, 5.792, 18.072], [0.39, 3.228, 18.156], [4.856, 10.138, 12.761], [7.606, 6.537, 16.293], [7.606, 5.76, 18.365], [1.632, 6.357, 15.424], [0.624, 7.374, 16.711], [0.721, 2.123, 16.166], [5.871, 3.83, 14.795]]}, "structure_after_r2SCAN": {"cell_angstrom": [10.5, 10.5, 29.0], "elements": "O O Si Si Si Si O Si O O O Si O O O O O O O O Si Si Si Si O O O O O O O Si O O O O O O Si O Si O O O Si Si Si Si O O Si Si Si O O O Si O O O O O O Si Si Si O O O O O O Hf O O O Hf O Hf O O Hf Hf O Hf O O O O Hf O Hf Hf O O O O O O O O O O O O O O O O Hf O O Hf Hf O Hf O O O O Hf Hf Hf O Hf Hf Hf Hf O O O O O O Hf O O O O Hf Hf O O Hf Ti O O O O O Sm O Ti O O Ti O O O O Sm O O Ti Sm Sm", "tags": "0100001111100111010100100100001000100110110110111110111110110001001100001121112222212221222111221122212121111112122221121212122112112221121121211111111111111111111111", "positions_angstrom": [[1.488, 1.186, 6.889], [0.539, 1.595, 11.73], [5.208, 3.607, 6.233], [2.001, 6.512, 8.454], [0.108, 1.765, 7.583], [2.524, 10.424, 6.663], [8.822, 2.67, 10.844], [5.559, 0.286, 11.329], [0.37, 6.861, 11.672], [1.688, 2.72, 13.868], [5.322, 1.908, 11.289], [10.142, 4.735, 7.883], [2.964, 9.984, 8.182], [9.466, 0.176, 10.104], [4.616, 9.858, 10.343], [5.773, 7.241, 14.977], [0.076, 7.246, 5.089], [9.295, 4.553, 16.044], [6.92, 10.474, 6.102], [3.584, 1.635, 9.461], [5.449, 0.636, 6.435], [6.545, 5.991, 6.375], [2.007, 6.909, 11.588], [3.738, 6.014, 6.098], [5.057, 3.62, 7.849], [4.412, 4.275, 10.039], [7.717, 6.801, 5.619], [5.443, 2.107, 5.756], [2.614, 6.814, 5.265], [1.752, 9.341, 5.731], [2.333, 6.965, 9.964], [5.653, 4.68, 8.913], [9.348, 0.839, 7.074], [1.266, 7.563, 7.458], [6.684, 8.367, 12.673], [9.539, 5.99, 7.063], [3.376, 6.123, 7.683], [2.433, 0.379, 12.978], [8.356, 4.157, 10.377], [9.103, 8.836, 6.204], [1.901, 1.867, 12.532], [0.345, 1.977, 9.161], [10.342, 3.314, 7.103], [4.165, 8.179, 17.756], [4.076, 2.745, 10.537], [9.23, 7.217, 6.019], [10.019, 1.623, 10.503], [9.118, 4.02, 14.505], [2.434, 5.659, 12.471], [9.104, 4.475, 9.026], [8.277, 8.566, 12.5], [4.172, 0.146, 9.06], [3.326, 9.534, 12.993], [6.802, 4.213, 9.979], [8.731, 5.284, 11.449], [8.921, 7.237, 13.236], [9.73, 6.042, 12.466], [7.96, 9.428, 8.299], [8.732, 9.972, 13.176], [8.503, 8.446, 10.863], [6.523, 4.466, 5.807], [3.907, 4.44, 5.67], [3.986, 0.092, 5.916], [8.193, 9.727, 9.918], [1.427, 7.761, 5.841], [8.323, 10.082, 6.872], [2.933, 2.774, 11.676], [2.64, 8.373, 12.101], [5.176, 6.732, 5.908], [1.083, 5.178, 8.494], [6.45, 5.825, 8.025], [5.37, 0.556, 8.055], [7.537, 1.571, 19.403], [5.686, 5.419, 19.784], [7.511, 4.018, 21.716], [2.245, 0.175, 19.892], [5.714, 9.456, 18.326], [1.915, 3.936, 16.045], [7.512, 7.799, 23.094], [0.516, 6.552, 21.513], [4.011, 4.024, 21.725], [5.762, 5.135, 21.999], [4.01, 7.802, 23.1], [9.376, 5.446, 19.83], [5.762, -0.11, 22.007], [0.511, 4.023, 21.725], [9.261, 1.253, 23.487], [5.768, 2.657, 19.624], [2.26, 1.258, 23.495], [4.011, 2.554, 23.118], [5.762, 1.255, 23.485], [0.445, 7.023, 19.49], [7.441, 6.902, 19.452], [2.241, 2.732, 19.585], [2.262, 8.95, 23.531], [2.261, 3.702, 23.538], [2.049, 8.478, 16.288], [9.317, 0.296, 16.131], [9.258, 3.698, 23.536], [0.514, 9.277, 21.715], [4.004, 1.305, 21.532], [5.728, 0.172, 19.932], [2.26, 6.508, 23.478], [9.374, 2.425, 14.454], [7.51, 1.3, 21.53], [9.255, 2.706, 19.707], [4.014, 3.051, 17.86], [5.722, 7.994, 19.76], [6.934, 9.695, 15.218], [5.751, 4.139, 18.129], [7.262, 8.15, 17.671], [3.999, 6.553, 21.514], [8.977, 9.396, 17.726], [0.513, 7.8, 23.1], [5.764, 8.946, 23.526], [2.262, -0.104, 22.012], [7.512, 9.273, 21.708], [9.421, 7.863, 16.144], [6.792, 1.655, 14.384], [4.01, 9.277, 21.715], [2.363, 9.474, 18.102], [0.511, 2.553, 23.119], [3.991, 1.617, 19.409], [9.263, 6.503, 23.467], [0.543, 1.541, 19.386], [9.261, 5.134, 21.999], [2.261, 5.14, 22.004], [3.971, 6.812, 19.416], [7.53, 3.007, 17.892], [5.764, 3.7, 23.537], [2.306, 7.994, 19.567], [4.08, 0.217, 17.921], [5.76, 6.506, 23.465], [0.513, 1.305, 21.532], [7.511, 2.551, 23.115], [2.245, 5.439, 19.83], [9.377, 0.169, 19.542], [9.26, 8.943, 23.525], [3.825, 4.859, 14.463], [9.168, 4.154, 18.234], [9.263, -0.11, 22.008], [0.408, 8.589, 18.068], [7.51, 6.547, 21.511], [2.285, 4.187, 18.09], [2.09, 4.701, 14.253], [7.698, 4.626, 14.018], [10.228, 4.882, 13.543], [7.327, 0.18, 17.948], [9.09, 7.991, 19.511], [0.676, 5.955, 17.748], [3.725, 6.879, 15.814], [1.186, 0.617, 17.622], [8.184, 0.578, 14.651], [3.828, 8.898, 14.388], [5.969, 4.618, 16.181], [5.794, 8.851, 14.18], [7.011, 0.03, 10.72], [3.858, 5.588, 17.776], [0.392, 3.092, 17.885], [4.898, 10.2, 12.711], [7.639, 6.367, 15.858], [7.583, 5.554, 17.976], [1.531, 6.316, 15.066], [0.626, 7.327, 16.394], [0.655, 1.964, 15.89], [5.752, 3.614, 14.313]]}, "notes_on_the_results": {"known_limit": "Where our DFT code holds a lanthanide's 4f shell in the core, it uses pslibrary's PAW files with an added f projector. That projector was set by agreement with VASP, so a repeat in VASP isn't wholly independent. "}, "run_times": ["melt and quench of 2 cells with the learned potential PET-MAD, 64 runs (166 atoms): 2,433 to 7,972 s each on 4 vCPUs (AMD EPYC, Intel Xeon).", "r²SCAN relaxation in our DFT code, 128 runs (166 atoms): 126 to 1,040 s each on 16 vCPUs (AMD EPYC, Intel Xeon).", "HSE06 single point in our DFT code, 4 runs (166 atoms): 474 to 921 s each on 16 vCPUs (AMD EPYC)."]}